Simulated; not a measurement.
{"formula": "Sc8CS4", "space_group": "R-3m", "property": "electric field gradients and quadrupole couplings", "method": {"name": "r²SCAN", "program": "dft", "known_error": "In our tests on 74 crystals, 83 quadrupole couplings of various elements lay typically 10% from the measured ones, and within 25% four times in five, though small ones can be far off."}, "notes": ["The gradients are for atoms at rest. Vzz is the tensor's principal value of largest size. A coupling is the size of eQVzz/h, for the isotope's tabulated quadrupole moment Q (Stone, IAEA, INDC(NDS)-0833, 2021). A site's number counts its element's sites in the structure's order."], "caution": "Some of these results are doubtful; see the notes after them.", "values": {"sites": {"Sc1": {"Vzz_1e21_V_per_m2": -0.72, "asymmetry": 0.0, "Vzz_axis": "along c", "isotope": "45Sc", "quadrupole_coupling_size_MHz": 3.86, "highest_NQR_line_MHz": 0.826}, "Sc2": {"Vzz_1e21_V_per_m2": -2.98, "asymmetry": 0.08, "Vzz_axis": "towards a neighbouring C", "isotope": "45Sc", "quadrupole_coupling_size_MHz": 15.9, "highest_NQR_line_MHz": 3.4}, "C": {"Vzz_1e21_V_per_m2": -0.02}, "S1": {"Vzz_1e21_V_per_m2": 2.32, "asymmetry": 0.0, "isotope": "33S", "quadrupole_coupling_size_MHz": 3.9, "highest_NQR_line_MHz": 1.95}, "S2": {"Vzz_1e21_V_per_m2": 1.39, "asymmetry": 0.04, "isotope": "33S", "quadrupole_coupling_size_MHz": 2.33, "highest_NQR_line_MHz": 1.16}}}, "structure": {"cell": {"a": 7.058, "c": 17.206}, "sites": [["Sc", "6c", 0, 0, 0.2523], ["Sc", "18h", 0.1569, 0.8431, 0.0741], ["C", "3a", 0, 0, 0], ["S", "3b", 0, 0, 0.5], ["S", "9d", 0.5, 0, 0.5]], "relaxed_in": "r²SCAN", "starting_structure": "a calculated one from the Alexandria database"}, "ground_state": {"method": "r²SCAN", "program": "dft", "energy_above_hull_meV_per_atom": 34, "magnetic_order": "none"}, "notes_on_the_results": {"notes": ["At C, S1 and S2, a coarser mesh of k-points may change the gradient by up to a quarter, or by 0.04 × 10²¹ V/m² where it is small.", "At C the asymmetry comes out as 0.00. Only Vzz is given as a value, and it shows only that the gradient is near zero, since in a metal so small a one may be mostly the k-mesh's noise."]}, "run_times": {"this_property": ["r²SCAN single point with electric field gradients (13 atoms, 9×9×9 k-mesh): 10 s on 16 vCPUs (AMD EPYC).", "r²SCAN single point with electric field gradients (13 atoms, 7×7×7 k-mesh): 17 s on 4 vCPUs (AMD EPYC).", "Together these used 3.8 vCPU-minutes."]}}